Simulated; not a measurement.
{"formula": "Ba3GdInS6", "space_group": "R-3c", "property": "magnetocrystalline anisotropy and orbital moments", "method": {"name": "r²SCAN with spin–orbit coupling, in the projected form, by second variation, and then self-consistently", "program": "dft", "known_error": "On insulators of Gd and Eu in our tests, the results that passed our checks missed the measured anisotropy by up to 0.4 meV for each such atom. r²SCAN has no unique form for spins that can tilt. On 60 random magnets with small cells, in the DFT code but with older PAW data and coarser k-meshes, the spin–orbit part in its multicollinear form, which we trust less, differed from the projected form's by a median of 21%, and had the other sign for 6."}, "notes": ["These values belong to the calculated collinear order, which may well not be the real one, and another order would have others.", "A half-filled f shell has next to no orbital moment, so its own anisotropy is small. In our tests on gadolinium and on compounds of it and of europium, the results that passed our checks missed the measured anisotropy by up to 0.4 meV for each such atom in insulators, in r²SCAN, and by up to 1.8 in metals, in PBEsol.", "The anisotropy is for 0 K, and includes the dipolar energy. We haven't tested the orbital moments against measurements.", "The remaining notes are on the crystal's structure and ground state.", "The gap in r²SCAN+rVV10 is typically 20 to 30% too narrow, by our tests.", "r²SCAN+rVV10 can choose the wrong magnetic order, or give one to a crystal that really has none."], "caution": "Some of these results are doubtful; see the notes after them.", "values": {"anisotropy_constant_MJ_per_m3": -0.16, "anisotropy_energy_meV_per_magnetic_atom": -0.3, "easy_plane_at_right_angles_to": "c", "direction_is_clear_of_the_known_error": false, "spin_magnetisation_T": 0.28, "orbital_moments_μB": {"spins along c": {"Gd": 0.013}, "spins along a": {"Gd": 0.019}}}, "structure": {"cell": {"a": 12.107, "c": 13.84}, "sites": [["Ba", "18e", 0.3805, 0, 0.25], ["Gd", "6a", 0, 0, 0.25], ["In", "6b", 0, 0, 0], ["S", "36f", 0.0274, 0.1841, 0.3836]], "relaxed_in": "r²SCAN+rVV10", "starting_structure": "a measured one from the Crystallography Open Database"}, "ground_state": {"method": "r²SCAN+rVV10", "program": "dft", "energy_above_hull_meV_per_atom": 0, "magnetic_order": "ferromagnetic", "kind_of_order_is_decided_in_this_method": false}, "notes_on_the_results": {"notes": ["Spin–orbit coupling is added to the collinear state by second variation, and then self-consistently. In r²SCAN the spin moments within atomic spheres are Gd 6.97 μB. Without spin–orbit coupling, and on a rough k-mesh, the gap is about 2.9 eV. With the coupling, the narrowest in the self-consistent runs is 2.84 eV.", "The spins come out lying in the plane at right angles to c. Along c they cost 0.300 meV per magnetic atom more, so K = −0.164 MJ/m³. K is less than semilocal functionals can miss by for half-filled f shells, so which direction is easier isn't settled.", "In meV per magnetic atom, the energy along a less that along c is made of −0.317 from spin–orbit coupling in second variation, +0.015 from making it self-consistent and +0.003 from the dipolar fields between the atoms (without a sample's shape). Half the change in each element's spin–orbit energy is Ba +0.005, Gd −0.270, In −0.001, S −0.023. That splits what two elements cause together equally between them, and would add up to the first part if second order were exact.", "Orbital moments are means over a site's atoms, projected on orthogonalised (Löwdin) atomic orbitals, in second variation, and positive where parallel to the atom's spin.", "The anisotropy field 2|K|/M would be 1.48 T, but no field, magnetic hardness or energy product is given as a value, since K's sign isn't settled.", "The dipolar part is summed over the spin density of the run without spin–orbit coupling. It leaves out each atom's field on itself, taking an atom to be all the points that lie nearest to it. With touching spheres as the atoms, it would be +0.002 meV per magnetic atom, in place of +0.003.", "In its projected form, r²SCAN sees the spin density only along the direction that is being tested, so a tilt of the spins away from that direction has no exchange field.", "The finest k-mesh has 216 points, with a smearing of 0.05 eV. The directions are compared by their free energies at that smearing. The PAW data and the cutoff, of 429 eV, are the defaults of the DFT code.", "The remaining notes are on the crystal's structure and ground state.", "The magnetic order is undecided, since the lowest states are too close to rank with confidence."]}, "run_times": {"this_property": ["r²SCAN single point (22 atoms, 3×3×3 k-mesh, spin-polarised): 9 s on 16 vCPUs (Intel Xeon).", "NumPy and SciPy, dipolar sum over the spin density: 11 s on 16 vCPUs (Intel Xeon).", "r²SCAN single point with force-theorem magnetic anisotropy, continued from the converged state (22 atoms, 3×3×3 k-mesh, 6×6×6 k-mesh for the non-self-consistent bands, spin-polarised): 66 s on 16 vCPUs (Intel Xeon).", "r²SCAN+SOC single point, 2 runs (22 atoms, 6×6×6 k-mesh, non-collinear): 83 s to 3.0 min each on 16 vCPUs (Intel Xeon).", "Together these used 93 vCPU-minutes."]}}